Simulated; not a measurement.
{"series": "Loss of an alkene from NHtBu in M(NHtBu)(OMe)3, in the gas", "what_changes": "the central atom, M", "about": "These values are gathered from the members' own records, and the series may have further members that aren't given here. A pair of members is compared in the methods that have both. The methods disagree on it if two put it in opposite orders, each by more than any stated margin, and it's otherwise too close to tell if one is within that margin. Signs are counted likewise. A percentage is null where the mean size is within the margin. Agreement between methods doesn't show that they're right.", "quantities": [{"quantity": "the reaction's enthalpy at 298 K, in kJ/mol", "methods_and_checks": ["Single points, in Gaussian bases, on PBE0-D3(BJ) structures, with shared vibrational and spin–orbit terms. CCSD(T) is in a triple-zeta basis, with MP2's correction to quadruple zeta. A member may never have been made. The check that follows covers only the members that are marked as within it. On 16 measured enthalpies of reductive elimination (of H2, CH4, SiH4 or a halogen, mostly from groups 13 and 14), ωB97M-V is off by a mean of 11 kJ/mol (3.7%), and passes the marks that were set beforehand."], "members": [{"member": "Ti(NHtBu)(OMe)3", "ωB97M-V": 70.9, "PBE0-D3(BJ)": 78.5, "r²SCAN-D4": 72.3, "ωB97M(2)": 77.4, "CCSD(T)": 77.4}, {"member": "Zr(NHtBu)(OMe)3", "ωB97M-V": 69.2, "PBE0-D3(BJ)": 76.3, "r²SCAN-D4": 69.8, "ωB97M(2)": 73.9, "CCSD(T)": 72.9}, {"member": "Hf(NHtBu)(OMe)3", "ωB97M-V": 68.6, "PBE0-D3(BJ)": 74.7, "r²SCAN-D4": 68.2, "ωB97M(2)": 74.0, "CCSD(T)": 70.7}, {"member": "Si(NHtBu)(OMe)3", "ωB97M-V": 66.9, "PBE0-D3(BJ)": 71.5, "r²SCAN-D4": 64.6, "ωB97M(2)": 68.4, "CCSD(T)": 65.0}], "agreement": {"margin": 4.0, "all methods": {"on_each_member's_sign": {"agree": 4, "disagree": 0}, "on_each_pair's_order": {"agree": 0, "disagree": 0, "too_close_to_tell": 6}}, "PBE0-D3(BJ) against ωB97M-V": {"on_each_member's_sign": {"agree": 4, "disagree": 0}, "on_each_pair's_order": {"agree": 0, "disagree": 0, "too_close_to_tell": 6}, "mean_difference": 6.35, "mean_absolute_difference_as_percent_of_the_mean_size": 9.2, "mean_absolute_difference_in_changes_between_members_as_percent_of_their_mean_size": null}, "r²SCAN-D4 against ωB97M-V": {"on_each_member's_sign": {"agree": 4, "disagree": 0}, "on_each_pair's_order": {"agree": 0, "disagree": 0, "too_close_to_tell": 6}, "mean_difference": -0.175, "mean_absolute_difference_as_percent_of_the_mean_size": 1.7, "mean_absolute_difference_in_changes_between_members_as_percent_of_their_mean_size": null}, "ωB97M(2) against ωB97M-V": {"on_each_member's_sign": {"agree": 4, "disagree": 0}, "on_each_pair's_order": {"agree": 0, "disagree": 0, "too_close_to_tell": 6}, "mean_difference": 4.53, "mean_absolute_difference_as_percent_of_the_mean_size": 6.6, "mean_absolute_difference_in_changes_between_members_as_percent_of_their_mean_size": null}, "CCSD(T) against ωB97M-V": {"on_each_member's_sign": {"agree": 4, "disagree": 0}, "on_each_pair's_order": {"agree": 0, "disagree": 0, "too_close_to_tell": 6}, "mean_difference": 2.6, "mean_absolute_difference_as_percent_of_the_mean_size": 5.2, "mean_absolute_difference_in_changes_between_members_as_percent_of_their_mean_size": null}}}, {"quantity": "the saddle point's enthalpy over the separate reactants at 298 K, in kJ/mol", "methods_and_checks": ["Single points, in Gaussian bases, on PBE0-D3(BJ) structures, with shared vibrational and spin–orbit terms. CCSD(T) is in a triple-zeta basis, with MP2's correction to quadruple zeta. A member may never have been made. The check that follows covers only the members that are marked as within it. A check on 9 measured activation energies (of β-hydride elimination from alkyls of B, Al and Ga, and of the decay of SiH4, Si2H6 and GeH4) missed its marks, as only 5 gave a saddle in PBE0. With ωB97M-V added for such saddles, 9 of the same cases give one, and ωB97M-V is off by a mean of 10 kJ/mol (6.3%), and most on Si2H6, whose saddle lies under its products. Its changes between like molecules are 83% off, and too few are clear for a verdict."], "members": [{"member": "Ti(NHtBu)(OMe)3", "ωB97M-V": 289.8, "PBE0-D3(BJ)": 279.5, "r²SCAN-D4": 271.2, "ωB97M(2)": 289.4, "CCSD(T)": 288.3}, {"member": "Zr(NHtBu)(OMe)3", "ωB97M-V": 288.0, "PBE0-D3(BJ)": 279.8, "r²SCAN-D4": 274.6, "ωB97M(2)": 290.3, "CCSD(T)": 289.6}, {"member": "Hf(NHtBu)(OMe)3", "ωB97M-V": 289.7, "PBE0-D3(BJ)": 282.3, "r²SCAN-D4": 277.9, "ωB97M(2)": 292.1, "CCSD(T)": 291.1}, {"member": "Si(NHtBu)(OMe)3", "ωB97M-V": 297.5, "PBE0-D3(BJ)": 284.6, "r²SCAN-D4": 265.9, "ωB97M(2)": 301.3, "CCSD(T)": 302.6}], "agreement": {"margin": 4.0, "all methods": {"on_each_member's_sign": {"agree": 4, "disagree": 0}, "on_each_pair's_order": {"agree": 0, "disagree": 3, "too_close_to_tell": 3}}, "PBE0-D3(BJ) against ωB97M-V": {"on_each_member's_sign": {"agree": 4, "disagree": 0}, "on_each_pair's_order": {"agree": 2, "disagree": 0, "too_close_to_tell": 4}, "mean_difference": -9.7, "mean_absolute_difference_as_percent_of_the_mean_size": 3.3, "mean_absolute_difference_in_changes_between_members_as_percent_of_their_mean_size": 65.0}, "r²SCAN-D4 against ωB97M-V": {"on_each_member's_sign": {"agree": 4, "disagree": 0}, "on_each_pair's_order": {"agree": 0, "disagree": 3, "too_close_to_tell": 3}, "mean_difference": -18.9, "mean_absolute_difference_as_percent_of_the_mean_size": 6.5, "mean_absolute_difference_in_changes_between_members_as_percent_of_their_mean_size": 225.9}, "ωB97M(2) against ωB97M-V": {"on_each_member's_sign": {"agree": 4, "disagree": 0}, "on_each_pair's_order": {"agree": 3, "disagree": 0, "too_close_to_tell": 3}, "mean_difference": 2.03, "mean_absolute_difference_as_percent_of_the_mean_size": 0.8, "mean_absolute_difference_in_changes_between_members_as_percent_of_their_mean_size": 44.4}, "CCSD(T) against ωB97M-V": {"on_each_member's_sign": {"agree": 4, "disagree": 0}, "on_each_pair's_order": {"agree": 3, "disagree": 0, "too_close_to_tell": 3}, "mean_difference": 1.65, "mean_absolute_difference_as_percent_of_the_mean_size": 0.8, "mean_absolute_difference_in_changes_between_members_as_percent_of_their_mean_size": 69.9}}}]}